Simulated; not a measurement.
{"formula": "TiCrCo", "space_group": "Amm2", "property": "orbital make-up of the electronic states", "method": {"name": "r²SCAN, with Löwdin's projections of the states", "program": "our DFT code", "known_error": "In our tests on 61 crystals, our DFT code and VASP agreed within 0.05 eV on a centre and 1 point on a share nine times in ten, but another choice of orbitals often changes a share by 10 to 60% of itself, and typically moves a centre by 0.1 eV, or by 0.3 for an early metal's d and 0.7 for a metal's p."}, "notes": ["Our DFT code projects the states on free atoms' orbitals, made orthogonal by Löwdin's method, and our own script averages over energy, so counts and shares are approximate.", "A shell's centre is the mean energy of the middle 80% of its filled states, over all its element's atoms, and its marks are the means around their 10% and 90% points. Its count includes its share of the bonds, so a formally empty shell has one too.", "Energies are from the Fermi level, and states are counted down to −12 eV, or −17 for Ti 3d and Cr 3d. A shell may have gaps between its marks, so its centre is a mean and needn't be a level. Weight in a distant band can pull a mark far out, and the centre too.", "Densities of states are of both spins, and are converged to about 5%, except beside narrow peaks and in dips. Those at the Fermi level are averaged over about 0.1 eV, so beside a steep edge they take in its tail.", "The rest of the states lies in shells that aren't named, such as most elements' outer s, or in no orbital, as between the atoms. Most metals' empty p shells aren't projected on, so their neighbours' counts and shares take in part of that weight.", "The remaining notes are on the crystal's structure and ground state.", "r²SCAN puts the magnetic metals Cr, Fe and Co too low in energy beside many of their compounds, so one that has been made can seem unstable, most of all where that element is among its competing phases.", "r²SCAN can give a metal moments that are too large, or that the real one lacks, and can choose the wrong order."], "caution": "The crystal's structure or ground state is in some doubt; see the notes after the results.", "structure": {"cell": {"a": 7.688, "b": 4.769, "c": 8.421}, "sites": [["Ti", "4c", 0.1894, 0, 0], ["Ti", "4c", 0.3132, 0, 0.3303], ["Cr", "4c", 0.2535, 0, 0.6669], ["Cr", "4d", 0, 0.2443, 0.2503], ["Co", "2a", 0, 0, 0.4912], ["Co", "2b", 0.5, 0, 0.8367], ["Co", "4e", 0.5, 0.2434, 0.0797]], "relaxed_in": "r²SCAN", "starting_structure": "a guess, made by putting other elements into another crystal's structure, and relaxing or resizing it with learned potentials"}, "values": {"filled_shells": {"Ti 3d": {"electrons_per_atom": 2.8, "centre_eV": -1.84, "lower_mark_eV": -3.9, "upper_mark_eV": -0.4}, "Cr 3d": {"electrons_per_atom": 5.3, "centre_eV": -2.0, "lower_mark_eV": -3.8, "upper_mark_eV": -0.5}, "Co 3d": {"electrons_per_atom": 7.8, "centre_eV": -2.46, "lower_mark_eV": -4.0, "upper_mark_eV": -0.8}}, "states_at_the_fermi_level_per_eV_per_atom": 0.88, "mean_states_per_eV_per_atom_in_ranges_from_the_fermi_level": {"−1.5 to 0 eV": 1.17, "−0.3 to 0 eV": 0.88, "0 to 0.3 eV": 0.99, "0 to 1.5 eV": 1.16}, "shares_at_the_fermi_level_percent": {"Co 3d": 35, "Ti 3d": 28, "Cr 3d": 28, "the rest": 9}, "states_at_the_fermi_level_per_eV_per_atom_of_its_element": {"Ti 3d": 0.75, "Cr 3d": 0.73, "Co 3d": 0.93}}, "ground_state": {"method": "r²SCAN", "program": "our DFT code", "energy_above_hull_meV_per_atom": 225, "magnetic_order": "ferrimagnetic", "kind_of_order_is_decided_in_this_method": false}, "notes_on_the_results": {"notes": ["Within 1.5 eV of the Fermi level the density of states, per eV and atom and averaged over about 0.1 eV, is highest (1.65) at the lower end of that range. Within 1.5 eV of the Fermi level it is lowest (0.86) at −0.05 eV.", "The remaining notes are on the crystal's structure and ground state.", "The magnetic order is undecided, since the lowest states are too close to rank with confidence."]}, "run_times": {"this_property": ["Our DFT code, r²SCAN single point with density of states (12 atoms, 405 k-points, 2,304-point k-mesh for the density of states, spin-polarised): 3.1 min on 16 vCPUs (AMD EPYC)."]}}